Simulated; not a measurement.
{"formula": "Sr2Bi", "space_group": "I4/mmm", "property": "phonon spectrum", "method": {"name": "harmonic phonons by finite displacements in r²SCAN+rVV10", "program": "The DFT code for the forces and phonopy 4.13 for the interpolation, with our own scripts for the force constants and sums", "known_error": "In our tests on crystals that r²SCAN makes metals without moments, the entropy at 298 K was typically 2% from the measured one and at worst 13% too low (13 crystals), the highest optical frequency at Γ, without any longitudinal shift, typically 4% and at worst 14% (14), and the zone's boundary wasn't tested."}, "notes": ["The force constants are from frozen waves at 10 distinct wavevectors, on a superlattice that is at least 14 Å across.", "The electrons are smeared by 0.15 eV, which weakens any anomaly that comes from the Fermi surface.", "The sums over the modes are given whether or not the crystal survives to each temperature, and leave out anharmonicity, thermal expansion and the electrons' part.", "The k-points can move a metal's low modes far: in our tests a denser mesh raised one by half in one metal, and made a large imaginary one real in another.", "An instability that the Fermi surface causes between the calculated wavevectors could be missed, as could a weak one to a uniform strain.", "The Debye temperature is that of a Debye spectrum with the same mean frequency, and can lie far from the usual one, which rests on the sound waves.", "The dispersion's lines are in the reciprocal axes of the conventional cell, and run from Γ up to the wave that doubles the primitive cell. A point with * is interpolated, which is least sure for the lowest branches, and can make a real mode imaginary.", "Wavevectors q are in the reciprocal axes of the conventional cell.", "The vibrations are calculated without spin–orbit coupling, which can shift them with such heavy atoms."], "caution": "Some of these results are doubtful; see the notes after them.", "structure": {"cell": {"a": 5.083, "c": 17.989}, "sites": [["Sr", "4c", 0, 0.5, 0], ["Sr", "4e", 0, 0, 0.1771], ["Bi", "4e", 0, 0, 0.3646]], "relaxed_in": "r²SCAN+rVV10", "starting_structure": "a calculated one from the Materials Project"}, "values": {"has_imaginary_modes": false, "highest_frequency_cm-1": 151, "optical_frequencies_at_gamma_cm-1": [49, 49, 68, 68, 70, 82, 83, 83, 84, 84, 103, 114, 128, 138, 138], "frequencies_at_zone_boundary_cm-1": {"q = (0, 0, 1)": [27, 27, 40, 40, 62, 63, 70, 71, 71, 80, 80, 84, 84, 97, 119, 131, 139, 139], "q = (1/2, 1/2, 0)": [47, 50, 54, 56, 56, 57, 63, 66, 66, 69, 70, 87, 99, 104, 107, 114, 151, 151], "q = (1/2, 0, 1/2)": [49, 53, 54, 55, 63, 65, 66, 68, 69, 80, 88, 98, 110, 115, 116, 119, 125, 128]}, "dispersion_cm-1": {"(ζ, 0, 0)": {"ζ = 0": [0, 0, 0, 49, 49, 68, 68, 70, 82, 83, 83, 84, 84, 103, 114, 128, 138, 138], "ζ = 1/4*": [31, 31, 46, 52, 55, 67, 68, 73, 77, 78, 88, 90, 92, 103, 114, 128, 133, 135], "ζ = 1/2": [49, 52, 55, 55, 63, 64, 66, 69, 69, 80, 87, 100, 110, 113, 117, 119, 126, 127], "ζ = 3/4*": [38, 42, 46, 47, 62, 65, 69, 70, 76, 78, 82, 90, 91, 108, 120, 126, 132, 133], "ζ = 1": [27, 27, 40, 40, 62, 63, 70, 71, 71, 80, 80, 84, 84, 97, 119, 131, 139, 139]}, "(ζ, ζ, 0)": {"ζ = 0": [0, 0, 0, 49, 49, 68, 68, 70, 82, 83, 83, 84, 84, 103, 114, 128, 138, 138], "ζ = 1/8*": [20, 22, 35, 52, 52, 67, 69, 72, 79, 80, 81, 87, 92, 102, 114, 128, 130, 142], "ζ = 1/4": [36, 40, 56, 57, 57, 66, 67, 70, 73, 75, 80, 95, 101, 105, 105, 122, 125, 149], "ζ = 3/8*": [46, 49, 57, 59, 62, 63, 63, 66, 68, 68, 77, 84, 100, 102, 107, 118, 142, 151], "ζ = 1/2": [47, 50, 54, 56, 56, 57, 63, 66, 66, 69, 70, 87, 99, 104, 107, 114, 151, 151]}, "(0, 0, ζ)": {"ζ = 0": [0, 0, 0, 49, 49, 68, 68, 70, 82, 83, 83, 84, 84, 103, 114, 128, 138, 138], "ζ = 1/4*": [9, 9, 17, 48, 48, 68, 68, 70, 81, 83, 83, 84, 84, 103, 114, 128, 138, 138], "ζ = 1/2": [17, 17, 34, 45, 45, 69, 69, 70, 79, 82, 82, 84, 84, 101, 115, 130, 139, 139], "ζ = 3/4*": [23, 23, 42, 42, 49, 70, 70, 70, 73, 81, 81, 84, 84, 98, 118, 131, 139, 139], "ζ = 1": [27, 27, 40, 40, 62, 63, 70, 71, 71, 80, 80, 84, 84, 97, 119, 131, 139, 139]}}, "density_of_states": {"bin_width_cm-1": 10, "percent_of_modes": [0, 0, 1, 2, 8, 14, 17, 13, 9, 5, 8, 7, 7, 4, 4, 0]}, "mean_frequency_cm-1": 82, "mean_frequency_by_element_cm-1": {"Sr": 92, "Bi": 63}, "debye_temperature_of_the_mean_frequency_K": 158, "widest_gap_cm-1": 0, "zero_point_energy_meV_per_atom": 15.3, "vibrational_free_energy_meV_per_atom": {"50 K": 13, "100 K": 4, "200 K": -30, "298 K": -76, "600 K": -262, "1000 K": -570}, "vibrational_entropy_J_per_K_mol_atoms": {"50 K": 10.6, "100 K": 24.0, "200 K": 40.2, "298 K": 49.9, "600 K": 67.2, "1000 K": 79.9}, "isochoric_heat_capacity_J_per_K_mol_atoms": {"50 K": 16.0, "100 K": 22.0, "200 K": 24.1, "298 K": 24.6, "600 K": 24.9, "1000 K": 24.9}, "isochoric_specific_heat_at_298_K_J_per_g_K": 0.192, "mean_on_site_force_constant_N_per_m": {"Sr": 48, "Bi": 53}, "rms_displacement_along_one_axis_at_298_K_Å": {"Sr": 0.124, "Bi": 0.11}, "rms_displacement_along_one_axis_at_0_K_Å": {"Sr": 0.049, "Bi": 0.038}, "rms_displacement_by_axis_at_298_K_Å": {"Sr": {"c": 0.118, "perpendicular to c": 0.127}, "Bi": {"c": 0.097, "perpendicular to c": 0.116}}}, "ground_state": {"method": "r²SCAN+rVV10", "program": "dft", "energy_above_hull_meV_per_atom": 25, "magnetic_order": "none"}, "notes_on_the_results": {"notes": ["The zone's boundary is listed only where a wave doubles the cell. The softest mode there has 65% of its kinetic energy on Bi and 35% on Sr, and moves the atoms mostly perpendicular to c.", "The spectrum has no gap wider than 6 cm⁻¹.", "It's calculated as a metal, without LO–TO splitting, so if the real crystal has a gap, the top of each band of modes may be too low."]}, "run_times": {"this_property": ["r²SCAN+rVV10 single point (6 atoms, 512 k-points): 18 s on 4 vCPUs (Intel Xeon).", "r²SCAN+rVV10 single point, 39 runs: from 18 s (6 atoms, 512 k-points) to 2.2 min (24 atoms, 128 k-points) on 16 vCPUs (AMD EPYC), summing to 47 min.", "phonopy, phonon spectrum and thermal properties from given force constants (6 atoms): 2 s on 4 vCPUs (AMD EPYC).", "phonopy, phonon density of states from given force constants (6 atoms): 2 s on 4 vCPUs (AMD EPYC).", "phonopy, phonon dispersion from given force constants (6 atoms): 2 s on 4 vCPUs (AMD EPYC).", "Together these used 13 vCPU-hours."]}}